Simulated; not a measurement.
{"formula": "Co3AuSb12", "space_group": "R-3", "property": "electric field gradients and quadrupole couplings", "method": {"name": "r²SCAN+rVV10", "program": "dft", "known_error": "These runs use the DFT code's usual PAW data, as the ground state did."}, "notes": ["The gradients are for atoms at rest. Vzz is the tensor's principal value of largest size. A coupling is the size of eQVzz/h, for the isotope's tabulated quadrupole moment Q (Stone, IAEA, INDC(NDS)-0833, 2021). A site's number counts its element's sites in the structure's order.", "Spin–orbit coupling is left out, which can move the gradients at and beside Au and Sb. In our tests it moved some heavy elements' by next to nothing, and Bi's in Bi₂Se₃ by over half.", "The gradients are those of the magnetic state, whose order, uneven filling of the orbitals or slight distortion can give a site a gradient or an asymmetry that the structure's symmetry forbids. Where it makes a site's atoms differ, the largest is given. An NQR line leaves out the hyperfine field of that order, which would split it.", "The remaining notes are on the crystal's structure and ground state.", "r²SCAN puts the magnetic metals Cr, Fe and Co too low in energy beside many of their compounds, so one that has been made can seem unstable, most of all where that element is among its competing phases."], "caution": "Some of these results are doubtful; see the notes after them.", "values": {"sites": {"Co": {"Vzz_1e21_V_per_m2": -1.77, "asymmetry": 0.96, "isotope": "59Co", "quadrupole_coupling_size_MHz": 18.0, "highest_NQR_line_MHz": 3.47}, "Au": {"Vzz_1e21_V_per_m2": -1.38, "asymmetry": 0.0, "Vzz_axis": "along c", "isotope": "197Au", "quadrupole_coupling_size_MHz": 18.3, "highest_NQR_line_MHz": 9.13}, "Sb1": {"Vzz_1e21_V_per_m2": -14.1, "asymmetry": 0.22, "isotope": "121Sb", "quadrupole_coupling_size_MHz": 185, "highest_NQR_line_MHz": 55.0}, "Sb2": {"Vzz_1e21_V_per_m2": -19.6, "asymmetry": 0.59, "isotope": "121Sb", "quadrupole_coupling_size_MHz": 257, "highest_NQR_line_MHz": 72.8}}}, "structure": {"cell": {"a": 13.046, "c": 7.914}, "sites": [["Co", "9d", 0.5, 0, 0.5], ["Au", "3b", 0, 0, 0.5], ["Sb", "18f", 0.0073, 0.1833, 0.3224], ["Sb", "18f", 0.0572, 0.7836, 0.115]], "relaxed_in": "r²SCAN+rVV10", "starting_structure": "a calculated one, made by putting other elements into a structure from the Materials Project or the Crystallography Open Database and relaxing it with the learned potential PET-OMat"}, "ground_state": {"method": "r²SCAN+rVV10", "program": "dft", "energy_above_hull_meV_per_atom": 49, "magnetic_order": "ferromagnetic", "kind_of_order_is_decided_in_this_method": false}, "notes_on_the_results": {"notes": ["By Löwdin's projections in the DFT code, Au's d orbitals hold 9.52 electrons, and dxy + dx²−y² − (dxz + dyz)/2 − dz² is −0.04, with z along the axis of Vzz. These counts move charge from anions to cations, so they compare only between sites with like neighbours, and to about 0.03 electron. A positive imbalance makes Vzz more positive, but uneven p orbitals, which aren't counted, often outweigh it.", "The gradient at Au is less sure than the known error says. Those of linear gold(I) were 11 to 38% too small, and those of square-planar gold(III) up to 1.9 mm/s off, most of all where the measured one is near zero.", "At Co, Sb1 and Sb2, a coarser mesh of k-points may change the gradient by up to a quarter, or by 0.04 × 10²¹ V/m² where it is small.", "Where the asymmetry is near 1, Vzz's sign and axis say little.", "The remaining notes are on the crystal's structure and ground state.", "The magnetic order is undecided, since the lowest states are too close to rank with confidence. DFT often gives a metal weak moments that the real one lacks, so this one's may not be real."]}, "run_times": {"this_property": ["r²SCAN+rVV10 single point with electric field gradients (16 atoms, 8×8×8 k-mesh, spin-polarised): 1.8 min on 16 vCPUs (Intel Xeon).", "r²SCAN+rVV10 single point with electric field gradients on a coarser k-mesh as a check (16 atoms, 256 k-points, spin-polarised): 64 s on 16 vCPUs (Intel Xeon).", "r²SCAN+rVV10 single point (16 atoms, 256 k-points, spin-polarised): 99 s on 16 vCPUs (AMD EPYC).", "Together these used 71 vCPU-minutes."]}}